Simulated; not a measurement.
{"formula": "Rb3NbSe4", "space_group": "I-43m", "property": "band gap", "method": {"name": "HSE06, without phonons or spin–orbit coupling, but for the values that name the coupling", "program": "dft", "known_error": "In our tests on 150 semiconductors to which it gave 1 to 4 eV, HSE06 missed the measured gap by 0.3 eV on average, and was up to about 1 eV too narrow in ionic ones."}, "notes": ["In our tests on 16 gaps under 4 eV, HSE06 with the coupling was 0.2 eV narrower than measured on average, and it can be 1 eV narrower in an ionic crystal."], "caution": "The crystal's structure or ground state is in some doubt; see the notes after the results.", "values": {"band_gap_eV": 2.61, "gap_type": "direct", "valence_top_at": "H", "conduction_bottom_at": "H", "least_direct_gap_eV": 2.61, "band_gap_with_spin_orbit_eV": 2.54}, "structure": {"cell": {"a": 8.234}, "sites": [["Rb", "6b", 0, 0.5, 0.5], ["Nb", "2a", 0, 0, 0], ["Se", "8c", 0.1694, 0.1694, 0.1694]], "relaxed_in": "r²SCAN+rVV10", "starting_structure": "a calculated one, made by putting other elements into a structure from the Materials Project or the Crystallography Open Database and relaxing it with the learned potential PET-OMat"}, "ground_state": {"method": "r²SCAN+rVV10", "program": "dft", "energy_above_hull_meV_per_atom": 50, "band_gap_eV": 2.09, "magnetic_order": "none"}, "notes_on_the_results": {"notes": ["The gap with spin–orbit coupling is HSE06's, less the 0.07 eV that the coupling takes from the gap in r²SCAN on this structure.", "The remaining notes are on the crystal's structure and ground state.", "The crystal lies 50 meV per atom above another structure of this formula, one built by analogy with a form of Rb₃NbO₄, in space group Pnma."]}, "run_times": {"this_property": ["HSE06 single point (8 atoms, 32 k-points): 11 s on 16 vCPUs (AMD EPYC).", "r²SCAN single point, 2 runs (8 atoms): 10 s (32 k-points) and 17 s (6×6×6 k-mesh) on 4 vCPUs (Intel Xeon).", "r²SCAN single point with band energies, 2 runs (8 atoms, 32 k-points): 9 s (bands at 2 k-points) and 17 s (bands at 19 k-points) on 4 vCPUs (Intel Xeon).", "r²SCAN+SOC single point with band energies (8 atoms, 32 k-points, with a search for the band edges over many further k-points): 15 s on 16 vCPUs (AMD EPYC).", "Together these used 10 vCPU-minutes.", "Of these, the runs added for a study of the band edges with spin–orbit coupling (methods run: r²SCAN, r²SCAN+SOC) used 7.5 vCPU-minutes.", "A calculation may also rest on runs that weren't added for it."]}}